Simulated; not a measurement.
{"material": "TiAl₃ on AlGaN₂(0001)", "family": "contacts to nitride semiconductors", "design": {"semiconductor": "AlGaN2", "face": "(0001)", "contact": "TiAl3"}, "name": "TiAl₃ on AlGaN₂(0001)", "semiconductor": "AlGaN2", "semiconductor_face": "(0001)", "contact": "TiAl3", "contact_structure": "D0₂₂", "contact_space_group": "I4/mmm", "spin": "none, so any magnetic order is left out", "terminating_element": null, "segregated_element": null, "method": "Periodic cells of alternating semiconductor and contact, each with two interfaces and its own orientation of the contact, which takes the strain. The learned potential PET-MAD chose each cell's endings and arrangement. Our DFT code then relaxed all but the semiconductor's middle in r²SCAN (PAW, 480 eV). A barrier joins r²SCAN's Fermi level to the bulk's HSE06 band edges through the electrostatic potential in that middle, with spin–orbit coupling in the valence edge. It is the named face's, and the interface energy is the mean of that face's and the opposite one's. The interface energy is against the bulk semiconductor and the strained contact, whose strain energy is the learned potential's, at the chemical potentials given, and against the pure element for any added atoms. A relaxation has settled once its forces are under 0.12 eV/Å and the next step promises under 0.03 eV, or once they are under 0.35 eV/Å and two steps have gained under 0.03 eV.", "check_against_measurements": {"summary": "This method failed its comparison with measurements on such contacts. Against published electron barriers of 13 contacts on GaN and AlN, it was 1.16 eV off (root mean square), though studies of n-type and p-type layers differ by more than that among themselves. Within one study, the difference between two contacts was 1.00 eV off, which is worse than the 0.42 eV of predicting none. AlGaN₂, BN, most compounds and interface energies are unchecked. That comparison came before the search was made to favour stoichiometric faces, and a rerun of most of its cases was still worse than predicting none. The calculated gaps of GaN and AlN are 3.15 and 5.61 eV, against a measured 3.43 (Liu et al., MRS Proceedings) and 6.02 (Physical Review B 82, 075208, 2010). So these values are this method's, and aren't known to be a real contact's.", "properties": {}}, "notes": ["a negative interface energy may mean that the two crystals gain by reacting, or may come from a free chemical potential's being put in the middle of its range. The barrier is that of the arrangements found, and another search could give a different one", "on this polar face the barrier is rough, as the potential's slope in the semiconductor's middle is followed in a straight line to the face", "every interface is clean and at 0 K; the search lets the outer 3 to 4 Å of each crystal mix, which for a reactive metal can take up most or all of the contact, as that may be only 11 Å thick", "the search is short and can miss the lowest arrangement, and the barriers have no image lowering or band bending", "the k-mesh is shifted to leave out the zone's centre, so states at a band's very edge aren't sampled; a negative barrier means that the Fermi level lies in the band, and its size is rough", "VASP supplied the band edges' small steps from the k-mesh to the true extrema, and the spin–orbit shift", "AlGaN₂ is an ordered crystal, which stands for the alloy with equal parts", "the search could add or remove outer atoms, so the element that meets the contact needn't be the one that usually ends this face"], "caution": "Some of these results are doubtful; see the notes after them.", "electron_barrier_eV": 1.3, "hole_barrier_eV": 2.88, "hse06_band_gap_eV": 4.18, "interface_energy_J_per_m2": -0.72, "values_are": "means over the cells", "cells_without_a_result": 0, "barrier_standard_error_eV": 0.27, "barrier_standard_error_is": "from the 0.27 eV by which such a contact's cells usually scatter", "chemical_potentials_against_the_elements_eV": {"Al": -0.29, "Ga": -2.12, "N": -1.06, "Ti": -0.87}, "cells": [{"contact_face": "(001)", "contact_strains_percent": [0.7, -3.1], "area_angstrom2": 42.8, "formula": "Al55Ga19N45Ti12", "electron_barrier_eV": 1.3, "hole_barrier_eV": 2.88, "interface_energy_J_per_m2": -0.72, "rough_electron_barrier_at_the_opposite_face_eV": 1.1, "k_mesh": [6, 4, 1], "largest_force_eV_per_angstrom": 0.111, "relaxation_settled": true, "thickest_mixed_layer_angstrom": 0.0, "contact_atoms": 46, "contact_atoms_over_3.6_angstrom_from_the_semiconductors": 26, "structure_from_the_learned_potential": {"lattice_angstrom": [[0.0, 5.448, 0.0], [-7.864, -2.724, 0.0], [0.153, 0.704, 38.201]], "species": ["Al", "Ti", "Al", "Al", "Ti", "Ti", "Al", "Al", "Al", "Al", "Al", "N", "N", "N", "N", "N", "Ga", "Ga", "Ga", "Ga", "Al", "N", "N", "N", "N", "N", "Al", "Al", "Al", "Al", "Al", "N", "N", "N", "N", "N", "Ga", "Ga", "Ga", "Ga", "Ga", "N", "N", "N", "N", "N", "Al", "Al", "Al", "Al", "Al", "N", "N", "N", "N", "N", "Ga", "Ga", "Ga", "Ga", "Ga", "N", "N", "N", "N", "N", "Al", "Al", "Al", "Al", "Al", "N", "N", "N", "N", "N", "Ga", "Ga", "Ga", "Ga", "Ga", "N", "N", "N", "N", "N", "Al", "Al", "Al", "Al", "Al", "Al", "N", "N", "N", "N", "N", "Al", "Ti", "Ti", "Ti", "Al", "Al", "Al", "Al", "Al", "Al", "Ti", "Ti", "Ti", "Al", "Al", "Al", "Al", "Al", "Al", "Al", "Al", "Al", "Ti", "Ti", "Ti", "Al", "Al", "Al", "Al", "Al", "Al", "Al", "Al", "Al"], "cartesian_positions_angstrom": [[-4.979, -1.425, -14.514], [-7.59, -1.221, -14.467], [-7.546, 1.47, -14.504], [-2.337, 1.4, -14.478], [-4.94, 1.26, -14.454], [-2.328, 4.126, -14.4], [-6.278, -0.024, -12.438], [-0.446, 0.093, -12.397], [-1.28, 2.78, -12.4], [-3.413, 0.006, -12.388], [-4.319, 2.688, -12.37], [-0.041, -0.011, -10.544], [-6.246, -0.026, -10.523], [-4.684, 2.786, -10.508], [-1.544, 2.712, -10.506], [-3.208, -0.011, -10.475], [-6.286, 1.824, -9.906], [-7.838, -0.919, -9.828], [-1.604, 4.531, -9.822], [-3.127, 1.812, -9.816], [-4.725, -0.906, -9.82], [-6.291, 1.82, -7.943], [-4.722, -0.907, -7.942], [-7.857, -0.912, -7.896], [-1.578, 4.537, -7.89], [-3.141, 1.817, -7.886], [-4.724, 2.729, -7.32], [-6.285, 0.006, -7.32], [0.005, 5.443, -7.312], [-3.154, -0.004, -7.305], [-1.568, 2.721, -7.296], [-6.29, 0.004, -5.44], [-3.15, -0.001, -5.429], [-4.722, 2.726, -5.44], [0.001, -0.001, -5.434], [-1.572, 2.723, -5.424], [-7.86, -0.908, -4.753], [-4.721, -0.908, -4.752], [-6.29, 1.817, -4.752], [-1.573, 4.542, -4.751], [-3.149, 1.817, -4.753], [-7.864, -0.908, -2.798], [-4.718, -0.908, -2.798], [-6.291, 1.816, -2.798], [-1.573, 4.54, -2.798], [-3.145, 1.816, -2.798], [-6.291, 0.0, -2.226], [-3.145, 0.0, -2.226], [-4.718, 2.724, -2.226], [0.0, 0.0, -2.226], [-1.573, 2.724, -2.226], [-6.291, 0.0, -0.334], [-3.145, 0.0, -0.334], [-4.718, 2.724, -0.334], [0.0, 0.0, -0.334], [-1.573, 2.724, -0.334], [-7.864, -0.908, 0.334], [-4.718, -0.908, 0.334], [-6.291, 1.816, 0.334], [-1.573, 4.54, 0.334], [-3.145, 1.816, 0.334], [-7.864, -0.908, 2.3], [-4.718, -0.908, 2.3], [-6.291, 1.816, 2.3], [-1.573, 4.54, 2.3], [-3.145, 1.816, 2.3], [-6.291, 0.0, 2.872], [-3.145, 0.0, 2.872], [-4.718, 2.724, 2.872], [0.0, 0.0, 2.872], [-1.573, 2.724, 2.872], [-6.291, 0.001, 4.778], [-3.15, 0.002, 4.781], [-4.721, 2.726, 4.781], [0.0, -0.001, 4.779], [-1.576, 2.725, 4.78], [-7.862, -0.907, 5.412], [-4.723, -0.907, 5.42], [-6.29, 1.814, 5.418], [-1.575, 4.543, 5.409], [-3.149, 1.818, 5.414], [-6.288, 1.811, 7.406], [-1.578, 4.544, 7.4], [-4.725, -0.908, 7.419], [-3.15, 1.817, 7.415], [-7.862, -0.911, 7.395], [-1.566, 2.727, 7.924], [-7.861, 2.722, 7.936], [-6.301, -0.001, 7.964], [-3.151, -0.002, 7.938], [-4.726, 2.726, 7.958], [-7.872, -0.938, 10.544], [-7.842, 2.719, 9.839], [-1.533, 2.727, 9.833], [-6.347, 0.011, 9.886], [-3.148, 0.001, 9.867], [-4.744, 2.718, 9.884], [-6.314, 1.826, 10.543], [-1.543, 4.556, 10.617], [-3.115, 1.859, 10.587], [-4.764, -0.867, 10.687], [-6.084, -1.978, 13.03], [-0.908, 0.744, 13.025], [-3.465, 3.416, 13.019], [-3.512, 0.69, 13.087], [-6.062, 0.748, 13.091], [-0.827, 3.468, 13.08], [-7.424, -0.631, 15.12], [-4.797, 2.104, 15.175], [-2.175, -0.641, 15.155], [-4.8, -0.632, 15.175], [-2.182, 2.085, 15.164], [-7.414, 2.1, 15.159], [-6.109, 0.735, 17.308], [-3.486, 3.453, 17.318], [-0.869, 0.731, 17.308], [-6.111, -1.99, 17.317], [-3.488, 0.726, 17.316], [-0.865, 3.456, 17.308], [-2.177, 2.094, 19.461], [-7.421, 2.111, 19.454], [-4.798, -0.651, 19.46], [-7.423, -0.614, 19.452], [-4.799, 2.075, 19.46], [-2.179, -0.63, 19.465], [-0.871, 3.513, 21.611], [-6.11, -1.997, 21.592], [-3.482, 0.677, 21.612], [-0.866, 0.79, 21.613], [-6.109, 0.727, 21.59], [-3.487, 3.4, 21.615]]}, "structure_relaxed_in_r2scan": {"lattice_angstrom": [[0.0, 5.448, 0.0], [-7.864, -2.724, 0.0], [0.149, 0.703, 38.139]], "species": ["Al", "Ti", "Al", "Al", "Ti", "Ti", "Al", "Al", "Al", "Al", "Al", "N", "N", "N", "N", "N", "Ga", "Ga", "Ga", "Ga", "Al", "N", "N", "N", "N", "N", "Al", "Al", "Al", "Al", "Al", "N", "N", "N", "N", "N", "Ga", "Ga", "Ga", "Ga", "Ga", "N", "N", "N", "N", "N", "Al", "Al", "Al", "Al", "Al", "N", "N", "N", "N", "N", "Ga", "Ga", "Ga", "Ga", "Ga", "N", "N", "N", "N", "N", "Al", "Al", "Al", "Al", "Al", "N", "N", "N", "N", "N", "Ga", "Ga", "Ga", "Ga", "Ga", "N", "N", "N", "N", "N", "Al", "Al", "Al", "Al", "Al", "Al", "N", "N", "N", "N", "N", "Al", "Ti", "Ti", "Ti", "Al", "Al", "Al", "Al", "Al", "Al", "Ti", "Ti", "Ti", "Al", "Al", "Al", "Al", "Al", "Al", "Al", "Al", "Al", "Ti", "Ti", "Ti", "Al", "Al", "Al", "Al", "Al", "Al", "Al", "Al", "Al"], "cartesian_positions_angstrom": [[-4.98, -1.408, -14.509], [-7.601, -1.218, -14.419], [-7.559, 1.464, -14.498], [-2.346, 1.398, -14.429], [-4.95, 1.276, -14.41], [-2.335, 4.127, -14.348], [-6.263, -0.032, -12.408], [-0.445, 0.09, -12.392], [-1.289, 2.778, -12.382], [-3.42, -0.0, -12.365], [-4.314, 2.712, -12.365], [-0.043, -0.02, -10.523], [-6.249, -0.027, -10.489], [-4.678, 2.792, -10.483], [-1.539, 2.706, -10.481], [-3.209, -0.003, -10.447], [-6.28, 1.826, -9.916], [-7.837, -0.926, -9.834], [-1.608, 4.526, -9.833], [-3.129, 1.816, -9.819], [-4.724, -0.899, -9.824], [-6.292, 1.821, -7.922], [-4.723, -0.906, -7.923], [-7.858, -0.914, -7.875], [-1.579, 4.536, -7.873], [-3.141, 1.819, -7.866], [-4.724, 2.73, -7.327], [-6.286, 0.007, -7.328], [0.002, 5.441, -7.319], [-3.153, -0.003, -7.314], [-1.567, 2.721, -7.304], [-6.288, 0.003, -5.429], [-3.149, -0.002, -5.42], [-4.721, 2.726, -5.428], [0.002, -0.002, -5.422], [-1.571, 2.723, -5.413], [-7.859, -0.909, -4.763], [-4.72, -0.908, -4.761], [-6.29, 1.816, -4.761], [-1.573, 4.541, -4.76], [-3.148, 1.816, -4.763], [-7.864, -0.908, -2.798], [-4.718, -0.908, -2.798], [-6.291, 1.816, -2.798], [-1.573, 4.54, -2.798], [-3.145, 1.816, -2.798], [-6.291, 0.0, -2.226], [-3.145, 0.0, -2.226], [-4.718, 2.724, -2.226], [0.0, 0.0, -2.226], [-1.573, 2.724, -2.226], [-6.291, 0.0, -0.334], [-3.145, 0.0, -0.334], [-4.718, 2.724, -0.334], [0.0, 0.0, -0.334], [-1.573, 2.724, -0.334], [-7.864, -0.908, 0.334], [-4.718, -0.908, 0.334], [-6.291, 1.816, 0.334], [-1.573, 4.54, 0.334], [-3.145, 1.816, 0.334], [-7.864, -0.908, 2.3], [-4.718, -0.908, 2.3], [-6.291, 1.816, 2.3], [-1.573, 4.54, 2.3], [-3.145, 1.816, 2.3], [-6.291, 0.0, 2.872], [-3.145, 0.0, 2.872], [-4.718, 2.724, 2.872], [0.0, 0.0, 2.872], [-1.573, 2.724, 2.872], [-6.285, -0.002, 4.762], [-3.146, -0.0, 4.764], [-4.715, 2.725, 4.764], [0.006, -0.004, 4.763], [-1.57, 2.722, 4.763], [-7.857, -0.91, 5.427], [-4.716, -0.911, 5.441], [-6.283, 1.811, 5.434], [-1.572, 4.542, 5.426], [-3.144, 1.816, 5.432], [-6.275, 1.806, 7.391], [-1.57, 4.543, 7.383], [-4.714, -0.912, 7.406], [-3.14, 1.816, 7.392], [-7.855, -0.915, 7.38], [-1.56, 2.725, 7.948], [-7.849, 2.714, 7.958], [-6.292, -0.007, 7.992], [-3.142, 0.002, 7.971], [-4.709, 2.72, 7.992], [-7.863, -0.963, 10.567], [-7.815, 2.708, 9.831], [-1.512, 2.728, 9.826], [-6.347, 0.009, 9.882], [-3.142, 0.012, 9.871], [-4.711, 2.703, 9.888], [-6.289, 1.823, 10.578], [-1.542, 4.557, 10.619], [-3.071, 1.863, 10.667], [-4.76, -0.879, 10.698], [-6.11, -1.961, 13.003], [-0.956, 0.743, 12.989], [-3.472, 3.427, 13.01], [-3.543, 0.697, 13.098], [-6.095, 0.776, 13.096], [-0.85, 3.465, 13.062], [-7.442, -0.611, 15.101], [-4.818, 2.111, 15.164], [-2.197, -0.631, 15.146], [-4.819, -0.622, 15.179], [-2.199, 2.094, 15.152], [-7.436, 2.116, 15.169], [-6.126, 0.739, 17.289], [-3.503, 3.452, 17.291], [-0.886, 0.742, 17.286], [-6.127, -1.987, 17.295], [-3.504, 0.73, 17.293], [-0.884, 3.464, 17.287], [-2.193, 2.098, 19.433], [-7.436, 2.111, 19.428], [-4.814, -0.64, 19.433], [-7.437, -0.613, 19.415], [-4.812, 2.084, 19.419], [-2.192, -0.626, 19.433], [-0.886, 3.506, 21.567], [-6.126, -1.994, 21.55], [-3.498, 0.694, 21.569], [-0.884, 0.787, 21.566], [-6.125, 0.734, 21.548], [-3.5, 3.41, 21.566]]}}], "notes_on_the_results": {"known_limit": "This design's search didn't favour stoichiometric faces. ", "notes": ["the chemical potentials given are in the middle of the range that the two crystals allow; the search could add or remove atoms at those, as if from a reservoir, and the interface energy includes what that gained; had the two crystals been their only source, with pure elements left over, the same cells would give about 0.9 J/m², or less if those elements reacted in turn"]}, "run_times": ["structure search with the learned potential PET-MAD (131 atoms): 745 s on 16 vCPUs (AMD EPYC).", "r²SCAN relaxation in our DFT code (131 atoms): 179 s on 16 vCPUs (AMD EPYC).", "r²SCAN single point in our DFT code (131 atoms): 685 s on 16 vCPUs (AMD EPYC)."]}